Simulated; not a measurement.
{"formula": "SrO2", "space_group": "Pnma", "property": "orbital make-up of the electronic states", "method": {"name": "r²SCAN, with Löwdin's projections of the states", "program": "our DFT code", "known_error": "In our tests on 61 crystals, our DFT code and VASP agreed within 0.05 eV on a centre and 1 point on a share nine times in ten, but another choice of orbitals often changes a share by 10 to 60% of itself, and typically moves a centre by 0.1 eV, or by 0.3 for an early metal's d and 0.7 for a metal's p."}, "notes": ["Our DFT code projects the states on free atoms' orbitals, made orthogonal by Löwdin's method, and our own script averages over energy, so counts and shares are approximate.", "A shell's centre is the mean energy of the middle 80% of its filled states, over all its element's atoms, and its marks are the means around their 10% and 90% points. Its count includes its share of the bonds, so a formally empty shell has one too.", "What a shell has below the lowest energy that is counted, as in the 2s bands of N, O and F, is left out, so its count can be short.", "Energies are from the valence-band top, and states are counted down to −12 eV. A shell may have gaps between its marks, so its centre is a mean and needn't be a level. Weight in a distant band can pull a mark far out, and the centre too.", "The shares of the highest filled and the lowest empty state are means over any states that are degenerate with them. Those within 0.3 eV can differ, since a flatter band nearby can outweigh that state.", "The rest of the states lies in shells that aren't named, such as most elements' outer s, or in no orbital, as between the atoms. Most metals' empty p shells aren't projected on, so their neighbours' counts and shares take in part of that weight.", "The empty d shell of Sr is projected on for the shares, and not for the counts.", "The d shell of Sr is wide enough to take in part of the neighbours' states, so its weight in the filled states can be too high.", "The remaining notes are on the crystal's structure and ground state.", "The crystal's structure is within 0.1 Å of space group Immm.", "The gap in r²SCAN is typically 20 to 30% too narrow, by our tests."], "caution": "The crystal's structure or ground state is in some doubt; see the notes after the results.", "structure": {"cell": {"a": 8.463, "b": 4.895, "c": 4.402}, "sites": [["Sr", "4c", 0.125, 0.25, 0.2432], ["O", "4c", 0.3708, 0.25, 0.5745], ["O", "4c", 0.3794, 0.25, 0.9141]], "relaxed_in": "r²SCAN", "starting_structure": "a calculated one from the Materials Project"}, "values": {"filled_shells": {"O 2p": {"electrons_per_atom": 4.7, "centre_eV": -3.03, "lower_mark_eV": -5.4, "upper_mark_eV": -0.4}}, "shares_within_0.3_eV_of_the_valence_band_top_percent": {"O 2p": 96, "Sr 4d": 2, "the rest": 2}, "shares_within_0.3_eV_of_the_conduction_band_bottom_percent": {"O 2p": 47, "Sr 4d": 31, "the rest": 22}, "shares_of_the_highest_filled_state_percent": {"O 2p": 98, "the rest": 1}, "shares_of_the_lowest_empty_state_percent": {"O 2p": 44, "Sr 4d": 32, "the rest": 24}}, "ground_state": {"method": "r²SCAN", "program": "our DFT code", "energy_above_hull_meV_per_atom": 23, "magnetic_order": "none"}, "notes_on_the_results": {"notes": ["The remaining notes are on the crystal's structure and ground state.", "The crystal's relaxation moved far from the starting structure.", "The crystal lies 23 meV per atom above another structure of this formula, one from OQMD in space group C2/c.", "Another structure of this formula, a measured one (COD 1010114) in space group I4/mmm, lies 13 meV per atom below the crystal."]}, "run_times": {"this_property": ["Our DFT code, r²SCAN single point with density of states, 2 runs (12 atoms, 90 k-points, 1,092-point k-mesh for the density of states): 19 to 26 s each on 16 vCPUs.", "Of these, the runs added for the analysis of the shells used 6.9 vCPU-minutes.", "Of these, the runs added for the analysis of the band edges used 5.1 vCPU-minutes."]}}